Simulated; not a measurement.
{"formula": "Hf3Ge", "space_group": "P4_2/n", "property": "surface energy and work function", "of": {"face": "(0 0 1)", "termination": "Ge (out of HfGe), with Hf (out of HfGe) at 0.35 Å, Hf at 1.41 Å, 2 Hf at 1.55 Å, Hf at 1.69 Å and HfGe at 2.73 Å beneath it as cut"}, "method": {"name": "r²SCAN on a slab", "program": "dft", "known_error": "In our r²SCAN tests, work functions were 0.2 eV too low on average and up to 0.7 (37 faces of 16 crystals), and five elements' mean surface energies within 21% of measurement; compounds' are untested."}, "notes": ["The surface stress is rough: in our test on one face of a metal, it went from 0.8 to 1.9 N/m with the mesh and the thickness.", "The cut isn't flat, but goes round some atoms.", "The cut breaks 33.4 Hf–Hf (3.06 to 3.74 Å) and 16.7 Hf–Ge (2.76 to 2.90 Å) bonds per nm², for the two new faces together.", "The slab is bare and stoichiometric. A learned potential (PET-OMat) chose its cut and starting positions, from which r²SCAN relaxed it. A reconstruction may have been missed, and no other thickness was tried.", "The values leave out spin–orbit coupling."], "values": {"surface_energy_J_per_m2": 1.97, "work_function_eV": 4.21, "tensile_surface_stress_averaged_over_directions_N_per_m": 2.0, "outer_atoms_move_out_from_slab_middle_A": {"Ge": 0.0}}, "structure": {"origin_choice": 2, "cell": {"a": 10.936, "c": 5.417}, "sites": [["Hf", "8g", 0.034, 0.5686, 0.2446], ["Hf", "8g", 0.1096, 0.2224, 0.0284], ["Hf", "8g", 0.1428, 0.6677, 0.7242], ["Ge", "8g", 0.0463, 0.2087, 0.5359]], "relaxed_in": "r²SCAN", "starting_structure": "a calculated one from the Materials Project", "slab": {"atoms": 64, "thickness_A": 10.8, "surface_cell": {"a": 10.94, "b": 10.94, "gamma": 90.0}}}, "ground_state": {"method": "r²SCAN", "program": "dft", "energy_above_hull_meV_per_atom": 19, "magnetic_order": "none"}, "notes_on_the_results": {"notes": ["Another cut of this face gives 2.0 J/m²."]}, "run_times": {"this_property": ["The learned potential PET-OMat, first guess at the structure, which DFT may not use (32 atoms): 13 s on 4 vCPUs (AMD EPYC).", "The learned potential PET-OMat, screening and relaxations of candidate slabs, 3 runs (at most 112 atoms): from 64 s (1 face) to 6.9 min (12 faces) on 16 vCPUs (AMD EPYC), summing to 9.7 min.", "r²SCAN relaxation in a fixed cell (64 atoms, 21 k-points, cell with vacuum, 6 steps): 8 s on one H100 GPU.", "r²SCAN relaxation in a fixed cell, 3 runs (cell with vacuum): from 76 s (32 atoms, 28 k-points, 5 steps) to 3.1 min (64 atoms, 16 k-points, 6 steps) on 16 vCPUs (AMD EPYC), summing to 7.1 min.", "r²SCAN single point, 4 runs: from 70 s (32 atoms, 300 k-points) to 2.2 min (64 atoms, 25 k-points, cell with vacuum) on 16 vCPUs (AMD EPYC), summing to 7.4 min.", "r²SCAN single point (32 atoms, 360 k-points): 7 s on one H100 GPU.", "r²SCAN single point, 2 runs (32 atoms): 2.4 min (50 k-points, cell with vacuum) and 3.9 min (300 k-points) on 4 vCPUs.", "Together these used 6.9 vCPU-hours and 14 s of an H100.", "These runs were for 4 cuts of its faces together."]}}